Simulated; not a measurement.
{"formula": "ZnCo2Se4", "space_group": "Fd-3m", "property": "relaxed structure and formation energy", "method": {"name": "r²SCAN", "program": "dft", "known_error": "On compounds other than oxides and halides in our tests, it missed measured formation enthalpies by 0.06 eV per atom and volumes by 1.6% on average. Its competing phases and elements may have used any of our builds. Put on one zero, their energies agreed within 0.13 meV per atom in nine of ten, but about one magnetic run in fifty ended in another state."}, "notes": ["A learned potential took the relaxation's first steps, and DFT finished it. No distortion of lower symmetry was looked for, except any that an order of spins or orbitals brings, so the crystal may be unstable against one.", "The hull is built from a list of measured and predicted phases of these elements, in the same method. Most of those were relaxed by a learned potential and then loosely by DFT, which in a few left the potential's cell as it was.", "In our tests the cohesive energies of 22 transition metals missed by 0.4 eV per atom on average, and a compound carries its elements' errors in proportion.", "Our list of phases has no other structure of this formula, so none was compared."], "caution": "Some of these results are doubtful; see the notes after them.", "structure": {"origin_choice": 2, "cell": {"a": 10.116}, "sites": [["Zn", "8a", 0.125, 0.125, 0.125], ["Co", "16d", 0.5, 0.5, 0.5], ["Se", "32e", 0.2644, 0.2644, 0.2644]], "relaxed_in": "r²SCAN", "before_relaxation": {"source": "a calculated one from the Alexandria database", "space_group": "Fd-3m", "origin_choice": 2, "cell": {"a": 10.194}, "sites": [["Zn", "8a", 0.125, 0.125, 0.125], ["Co", "16d", 0.5, 0.5, 0.5], ["Se", "32e", 0.2658, 0.2658, 0.2658]]}}, "values": {"formation_energy_eV_per_atom": -0.461, "energy_above_hull_meV_per_atom": 24, "cohesive_energy_eV_per_atom": 3.47, "band_gap_eV": 0.49, "gap_is_direct": false, "least_direct_gap_eV": 0.84, "density_g_per_cm3": 6.4, "volume_Å3_per_atom": 18.49, "magnetic_order": "none", "dimensions_of_bonding": 3, "is_polar": false, "nearest_neighbours_Å": {"Co–Se": 2.39, "Zn–Se": 2.44}, "neighbours": {"Zn": "4 Se at 2.44 Å [ZnSe₄ tetrahedron]", "Co": "6 Se at 2.39 Å [CoSe₆ octahedron, angles 83 to 97°]", "Se": "3 Co at 2.39 Å and 1 Zn at 2.44 Å"}, "shortest_distances_of_other_pairs_Å": {"Co–Co": 3.58}, "lowest_mixture_of_other_formulas": [{"formula": "Co3Se4", "space_group": "Fd-3m", "share_of_atoms": 0.5, "formation_energy_eV_per_atom": -0.339, "structure_is_from": "the Materials Project"}, {"formula": "ZnSe", "space_group": "F-43m", "share_of_atoms": 0.286, "formation_energy_eV_per_atom": -0.851, "structure_is_from": "the Materials Project"}, {"formula": "CoSe2", "space_group": "Pnnm", "share_of_atoms": 0.214, "formation_energy_eV_per_atom": -0.335, "structure_is_from": "the Materials Project"}], "energy_above_that_mixture_meV_per_atom": 24}, "notes_on_the_results": {"notes": ["With a gap as narrow as this crystal's, r²SCAN can put the wrong valley lowest, as it does in Ge.", "Through its 4 Se, Zn shares corners with 12 Co. Through its 6 Se, Co shares edges with 6 Co, and corners with 6 Zn.", "The formation energy is relative to hcp Zn, ferromagnetic fcc Co (lower in r²SCAN than its usual form) and trigonal Se.", "The relaxed crystal is itself among the listed phases, one built by analogy with a form of ZnMn₂Se₄.", "No lower state came from starting with parallel or opposed spins.", "The band gap is indirect, from Γ to a point near k = (0.89, 0, 0). The least direct gap lies at a point near k = (0.71, 0, 0). Here k is in the reciprocal axes of the conventional cell.", "In r²SCAN, a gap as narrow as this crystal's is often half the real one, or less."]}, "run_times": {"relaxation_and_ground_state": ["The learned potential PET-OMat, first guess at the structure, which DFT may not use (14 atoms): 8 s on 4 vCPUs (Intel Xeon).", "r²SCAN single point, 6 runs (14 atoms): from 8 s (4×4×4 k-mesh, light settings) to 25 s (128 k-points, spin-polarised, light settings) on 4 vCPUs (AMD EPYC), summing to 1.7 min.", "r²SCAN single point, 3 runs (spin-polarised, light settings): from 20 s (14 atoms, 5×5×5 k-mesh) to 41 s (28 atoms, 64 k-points) on 16 vCPUs (AMD EPYC), summing to 93 s.", "r²SCAN relaxation (14 atoms, 4×4×4 k-mesh, 5 steps): 19 s on 4 vCPUs (AMD EPYC).", "r²SCAN single point with band energies, 3 runs (14 atoms, 5×5×5 k-mesh): from 13 s (bands at 7 k-points) to 17 s (bands at 32 k-points) on 4 vCPUs (AMD EPYC), summing to 45 s.", "Together these used 37 vCPU-minutes."]}}